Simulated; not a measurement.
{"formula": "Ac2SI2", "space_group": "R-3m", "property": "plasma frequency and Fermi velocity", "method": {"name": "r²SCAN+rVV10", "program": "The DFT code and BoltzTraP2 26.3.1", "known_error": "In our tests on 28 metals, its plasma frequencies missed the measured ones by 13% in the median and were mostly too high, most of all in the magnets Fe and FeSn, at 1.7 and 2.6 times the measured."}, "notes": ["BoltzTraP2 interpolated the bands from 6332 irreducible k-points. The sums over the Fermi surface are at 300 K, without spin–orbit coupling. The plasma frequency is Drude's, unscreened. All electrons are taken to have one mean free path λ, which isn't calculated. Correlations that make electrons heavier are left out."], "caution": "Some of these results are doubtful; see the notes after them.", "values": {"plasma_frequency_eV": 1.69, "rms_fermi_velocity_1e5_m_per_s": 3.73, "resistivity_times_mean_free_path_1e-16_ohm_m2": 73.2, "lowest_plasma_frequency_eV": 0.15, "highest_plasma_frequency_eV": 2.07, "resistivity_times_mean_free_path_along_best_axis_1e-16_ohm_m2": 48.9, "resistivity_times_mean_free_path_along_worst_axis_1e-16_ohm_m2": null}, "structure": {"cell": {"a": 4.428, "c": 32.747}, "sites": [["Ac", "6c", 0, 0, 0.3818], ["S", "3a", 0, 0, 0], ["I", "6c", 0, 0, 0.2179]], "relaxed_in": "r²SCAN+rVV10", "starting_structure": "a calculated one from the Alexandria database"}, "ground_state": {"method": "r²SCAN+rVV10", "program": "dft", "energy_above_hull_meV_per_atom": 0, "magnetic_order": "none"}, "notes_on_the_results": {"notes": ["The plasma frequency is 2.07 eV in the ab plane and 0.15 along c, with a root mean square of 1.69. On their own k-mesh, these sums have 0.29 states per eV and atom at the Fermi level.", "The resistivity times λ is 48.9 × 10⁻¹⁶ Ω m² in the ab plane and 8100 along c, with a harmonic mean of 73.2. A product of over 999 isn't given as a value, since it is only rough, and the k-mesh's noise can make it far too low.", "A plasma frequency under 0.2 eV may be mostly the k-mesh's noise.", "The remaining notes are on the crystal's structure and ground state.", "The crystal's relaxation moved far from the starting structure.", "The crystal's relaxation began in space group C2/m with 5 atoms in the primitive cell, and ended within 0.03 Å of the higher symmetry of space group R-3m."]}, "run_times": {"this_property": ["r²SCAN+rVV10 single point with band energies, 10 runs (5 atoms, 243 k-points): from 18 s (bands at 125 k-points) to 2.9 min (bands at 3,166 k-points) on 16 vCPUs (Intel Xeon), summing to 11 min.", "BoltzTraP2, band interpolation and Boltzmann transport, 4 runs (5 atoms, 2 bands): from 3 s (125 irreducible k-points) to 23 s (2,400 irreducible k-points) on 4 vCPUs (Intel Xeon), summing to 33 s.", "BoltzTraP2, band interpolation and Boltzmann transport (5 atoms, 2 bands, 6,332 irreducible k-points): 75 s on 32 vCPUs (AMD EPYC).", "Together these used 3.7 vCPU-hours."]}}